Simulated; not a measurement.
{"formula": "Cs3Cu2CdBr9", "space_group": "P-3m1", "property": "plasma frequency and Fermi velocity", "method": {"name": "r²SCAN+U+rVV10 (U = 3 eV on Cu)", "program": "The DFT code and BoltzTraP2 26.3.1", "known_error": "In our tests on 28 metals, its plasma frequencies missed the measured ones by 13% in the median and were mostly too high, most of all in the magnets Fe and FeSn, at 1.7 and 2.6 times the measured."}, "notes": ["BoltzTraP2 interpolated the bands from 156 irreducible k-points. The sums over the Fermi surface are at 300 K, without spin–orbit coupling. The plasma frequency is Drude's, unscreened. All electrons are taken to have one mean free path λ, which isn't calculated. Correlations that make electrons heavier are left out."], "caution": "The crystal's structure or ground state is in some doubt; see the notes after the results.", "structure": {"cell": {"a": 7.458, "c": 9.146}, "sites": [["Cs", "1a", 0, 0, 0], ["Cs", "2d", "1/3", "2/3", 0.3342], ["Cu", "2d", "1/3", "2/3", 0.8436], ["Cd", "1b", 0, 0, 0.5], ["Br", "3e", 0.5, 0, 0], ["Br", "6i", 0.1719, 0.8281, 0.6755]], "relaxed_in": "r²SCAN+U+rVV10 (U = 3 eV on Cu)", "starting_structure": "a calculated one from the Alexandria database"}, "values": {"plasma_frequency_eV": 1.61, "rms_fermi_velocity_1e5_m_per_s": 3.28, "resistivity_times_mean_free_path_1e-16_ohm_m2": 68.0, "lowest_plasma_frequency_eV": 1.45, "highest_plasma_frequency_eV": 1.68, "resistivity_times_mean_free_path_along_best_axis_1e-16_ohm_m2": 62.3, "resistivity_times_mean_free_path_along_worst_axis_1e-16_ohm_m2": 83.3}, "ground_state": {"method": "r²SCAN+U+rVV10", "program": "dft", "energy_above_hull_meV_per_atom": 40, "magnetic_order": "none"}, "notes_on_the_results": {"notes": ["The plasma frequency is 1.68 eV in the ab plane and 1.45 along c, with a root mean square of 1.61. On their own k-mesh, these sums have 0.27 states per eV and atom at the Fermi level.", "The resistivity times λ is 62.3 × 10⁻¹⁶ Ω m² in the ab plane and 83.3 along c, with a harmonic mean of 68.0.", "The remaining notes are on the crystal's structure and ground state.", "The ground state's Fermi level lies about 0.4 eV below a gap of about 1.4 eV, with 2 holes between them for every 15 atoms.", "The crystal comes out as a metal with its U, which suits insulators: a U favours moments, and an order of charges or orbitals that would open a gap can be missed."]}, "run_times": {"this_property": ["r²SCAN+U+rVV10 single point with band energies, 5 runs (15 atoms, 288 k-points): from 17 s (bands at 31 k-points) to 2.5 min (bands at 320 k-points) on 16 vCPUs (Intel Xeon), summing to 4.9 min.", "BoltzTraP2, band interpolation and Boltzmann transport, 3 runs (15 atoms, 7 bands): from 3 s (31 irreducible k-points) to 3 s (156 irreducible k-points) on 4 vCPUs (AMD EPYC), summing to 9 s.", "Together these used 78 vCPU-minutes."]}}